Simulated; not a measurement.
{"formula": "Sr2CaCu6(BO3)6", "space_group": "C2", "property": "relaxed structure and formation energy", "method": {"name": "r²SCAN+U (U = 3 eV on Cu)", "program": "dft", "known_error": "On oxides, oxysalts and halides of mono- and divalent Cu in our tests, each left out of the fit of its elements' energies, it missed measured formation enthalpies by 0.02 eV per atom on average. Its competing phases and elements may have used any of our builds. Put on one zero, their energies agreed within 0.13 meV per atom in nine of ten, but about one magnetic run in fifty ended in another state."}, "notes": ["The hull is built from a list of measured and predicted phases of these elements, in the same method. Most of those were relaxed by a learned potential and then loosely by DFT, which in a few left the potential's cell as it was.", "The energies of the metals with a U, and of O₂, F₂ and Cl₂, each have a shift that is fitted to measured formation enthalpies.", "A label such as Sr1 counts that element's sites, in the structure's order.", "Our list of phases has no other structure of this formula, so none was compared.", "The relaxed crystal is itself among the listed phases, one from the Materials Project.", "In our tests on ten oxides and oxychlorides of divalent Cu, the gap in r²SCAN with a U missed measured ones by 0.4 eV on average, and was from 1.0 too narrow to 0.4 too wide.", "r²SCAN+U can choose the wrong magnetic order, or give one to a crystal that really has none."], "caution": "Some of these results are doubtful; see the notes after them.", "values": {"formation_energy_eV_per_atom": -2.18, "energy_above_hull_meV_per_atom": 32, "band_gap_eV": 2.15, "density_g_per_cm3": 3.99, "volume_Å3_per_atom": 11.99, "magnetic_order": "ferrimagnetic", "kind_of_order_is_decided_in_this_method": true, "net_moment_μB_per_formula_unit": 0.0, "dimensions_of_bonding": 3, "is_polar": true, "nearest_neighbours_Å": {"B–O": 1.36, "Cu–O": 1.92, "Ca–O": 2.48, "Sr–O": 2.57}, "neighbours": {"Sr1, Sr2 and Sr3": "8 O at 2.57 to 2.70 Å [distorted SrO₈ cube]", "Ca": "8 O at 2.48 to 2.64 Å [CaO₈ cube]", "Cu1, Cu2, Cu3, Cu4, Cu5 and Cu6": "5 O (4 at 1.92 to 1.97 and 1 at 2.63 to 2.72 Å) [CuO₄ square, angles 73 to 103°]", "B1, B2, B3, B4, B5 and B6": "3 O at 1.36 to 1.38 Å", "O1, O5, O8, O12, O13 and O16": "1 B at 1.36 Å and 3 Cu (2 at 1.92 to 1.94 and 1 at 2.63 to 2.72 Å)", "O2, O6, O15 and O17": "1 B at 1.38 Å, 1 Cu at 1.94 to 1.95 Å (B–O–Cu 86 to 87°) and 2 Sr at 2.57 to 2.70 Å", "O3, O4, O7, O9, O10, O11, O14 and O18": "1 B at 1.38 Å, 1 Cu at 1.94 to 1.97 Å (B–O–Cu 86°), 1 Sr at 2.58 to 2.66 Å and 1 Ca at 2.48 to 2.64 Å"}, "shortest_distances_of_other_pairs_Å": {"Cu–B": 2.31, "Cu–Cu": 2.91, "Sr–Ca": 3.25, "Sr–Sr": 3.34, "Ca–Cu": 3.82, "Sr–Cu": 3.85}, "lowest_mixture_of_other_formulas": [{"formula": "SrB2O4", "space_group": "P2_1/c", "share_of_atoms": 0.424, "formation_energy_eV_per_atom": -3.008, "structure_is_by_analogy": true}, {"formula": "CuO", "space_group": "C2/c", "share_of_atoms": 0.364, "formation_energy_eV_per_atom": -0.813, "structure_is_from": "the Materials Project"}, {"formula": "CaB2O4", "space_group": "Pccn", "share_of_atoms": 0.212, "formation_energy_eV_per_atom": -3.019, "structure_is_from": "the Materials Project"}], "energy_above_that_mixture_meV_per_atom": 32}, "structure": {"cell": {"a": 11.128, "b": 8.953, "c": 15.888, "beta": 91.87}, "sites": [["Sr", "2a", 0, 0.0007, 0], ["Sr", "2b", 0, 0.5002, 0.5], ["Sr", "4c", 0.1694, -0.0001, 0.8304], ["Ca", "4c", 0.1659, 0.5006, 0.3352], ["Cu", "4c", 0.0088, 0.1135, 0.6069], ["Cu", "4c", 0.0236, 0.3866, 0.8597], ["Cu", "4c", 0.147, 0.8862, 0.4696], ["Cu", "4c", 0.1605, 0.6137, 0.7231], ["Cu", "4c", 0.1751, 0.6151, 0.9402], ["Cu", "4c", 0.1836, 0.8852, 0.202], ["B", "4c", 0.0467, 0.7047, 0.1591], ["B", "4c", 0.0553, 0.7934, 0.6472], ["B", "4c", 0.1136, 0.2932, 0.6828], ["B", "4c", 0.1145, 0.2071, 0.184], ["B", "4c", 0.2161, 0.2064, 0.4868], ["B", "4c", 0.2234, 0.2954, 0.9806], ["O", "4c", 0.0008, 0.8989, 0.4018], ["O", "4c", 0.0099, 0.1743, 0.1388], ["O", "4c", 0.0174, 0.3268, 0.6293], ["O", "4c", 0.0231, 0.6442, 0.6452], ["O", "4c", 0.0385, 0.6007, 0.8622], ["O", "4c", 0.0327, 0.8541, 0.1397], ["O", "4c", 0.1288, 0.3564, 0.204], ["O", "4c", 0.1316, 0.1008, 0.4669], ["O", "4c", 0.1461, 0.1442, 0.6848], ["O", "4c", 0.152, 0.8268, 0.7003], ["O", "4c", 0.1512, 0.6707, 0.2039], ["O", "4c", 0.1688, 0.4005, 0.9303], ["O", "4c", 0.1687, 0.3987, 0.7325], ["O", "4c", 0.1795, 0.6728, 0.468], ["O", "4c", 0.1856, 0.8287, 0.9615], ["O", "4c", 0.1986, 0.1007, 0.2035], ["O", "4c", 0.1956, 0.1456, 0.9755], ["O", "4c", 0.2019, 0.3557, 0.4665]], "relaxed_in": "r²SCAN+U (U = 3 eV on Cu)", "before_relaxation": {"source": "a calculated one from the Materials Project", "space_group": "C2", "cell": {"a": 11.292, "b": 9.062, "c": 16.23, "beta": 92.61}, "sites": [["Sr", "2a", 0, 0.0002, 0], ["Sr", "2b", 0, 0.5, 0.5], ["Sr", "4c", 0.1676, 0.0002, 0.8321], ["Ca", "4c", 0.1665, 0.5, 0.3336], ["Cu", "4c", 0.0013, 0.1157, 0.6145], ["Cu", "4c", 0.0139, 0.3861, 0.8702], ["Cu", "4c", 0.1532, 0.8846, 0.4627], ["Cu", "4c", 0.1655, 0.6154, 0.7187], ["Cu", "4c", 0.167, 0.6149, 0.9478], ["Cu", "4c", 0.1803, 0.8844, 0.2051], ["B", "4c", 0.051, 0.7027, 0.1537], ["B", "4c", 0.053, 0.7965, 0.6496], ["B", "4c", 0.1134, 0.2963, 0.6834], ["B", "4c", 0.1158, 0.205, 0.1824], ["B", "4c", 0.2171, 0.2035, 0.4853], ["B", "4c", 0.2202, 0.2965, 0.9831], ["O", "4c", 0.0095, 0.9027, 0.3936], ["O", "4c", 0.0131, 0.1724, 0.1352], ["O", "4c", 0.0149, 0.3299, 0.6319], ["O", "4c", 0.0247, 0.6467, 0.6446], ["O", "4c", 0.0274, 0.5979, 0.8747], ["O", "4c", 0.0335, 0.8525, 0.1384], ["O", "4c", 0.133, 0.3546, 0.199], ["O", "4c", 0.1386, 0.0978, 0.4582], ["O", "4c", 0.1421, 0.1468, 0.6886], ["O", "4c", 0.1516, 0.8296, 0.7011], ["O", "4c", 0.1531, 0.6692, 0.2014], ["O", "4c", 0.1578, 0.4023, 0.9398], ["O", "4c", 0.1754, 0.4023, 0.727], ["O", "4c", 0.1812, 0.6704, 0.4662], ["O", "4c", 0.1839, 0.8291, 0.9631], ["O", "4c", 0.1949, 0.0983, 0.2082], ["O", "4c", 0.1949, 0.1468, 0.9756], ["O", "4c", 0.2007, 0.3535, 0.4681]]}}, "notes_on_the_results": {"notes": ["DFT reaches this structure both by itself and after a learned potential has taken the relaxation's first steps. No distortion of lower symmetry was looked for, except any that an order of spins or orbitals brings, so the crystal may be unstable against one.", "Through its 8 O, Sr1 shares faces with 2 Sr, and corners with 8 Cu and 8 B. Through its 8 O, Sr2 shares faces with 2 Ca, and corners with 8 Cu and 8 B. Through its 8 O, Sr3 shares faces with 1 Sr and 1 Ca, and corners with 8 Cu and 8 B. Through its 8 O, Ca shares faces with 2 Sr, and corners with 8 Cu and 8 B. Through their 5 O, Cu1, Cu3 and Cu4 each share edges with 3 Cu and 1 B, and corners with 2 Sr, 2 Ca and 3 B. Through their 5 O, Cu2 and Cu6 each share edges with 3 Cu and 1 B, and corners with 3 Sr, 1 Ca and 3 B. Through its 5 O, Cu5 shares edges with 3 Cu and 1 B, and corners with 4 Sr and 3 B. Through their 3 O, B1 and B4 each share an edge with 1 Cu, and corners with 3 Sr, 1 Ca and 3 Cu. Through their 3 O, B2, B3 and B5 each share an edge with 1 Cu, and corners with 2 Sr, 2 Ca and 3 Cu. Through its 3 O, B6 shares an edge with 1 Cu, and corners with 4 Sr and 3 Cu.", "The formation energy is relative to fcc Sr (ferromagnetic in r²SCAN, unlike the real metal; the moments lower that metal by about 8 meV per Sr atom), fcc Ca, Cu's fitted energy, α-rhombohedral B and O₂'s fitted energy.", "The SrB₂O₄ in the mixture lies 7 meV per atom below a measured form, which is in space group Pbcn (COD 2004652).", "Its opposed Cu moments are equal, as in an antiferromagnet, and it counts as ferrimagnetic only because no symmetry relates their sites.", "Occupations of the d shells' natural orbitals, out of 1 for each spin, with U = 3 eV on Cu: Cu1, majority 1.00 × 3, 0.99, 0.98 and minority 1.00 × 3, 0.98, 0.36; Cu2, majority 1.00 × 3, 0.99, 0.98 and minority 1.00 × 3, 0.98, 0.36; Cu3, majority 1.00 × 3, 0.99, 0.98 and minority 1.00 × 3, 0.98, 0.36; Cu4, majority 1.00 × 3, 0.99, 0.98 and minority 1.00 × 3, 0.98, 0.36. Other sites are left out.", "The electrons with a U may settle in several states, and this is the lowest that a search found in this cell.", "Whether the band gap is direct is left open, since the calculated cell is nearly 3 copies of a smaller one, whose bands it folds together."]}, "run_times": {"relaxation_and_ground_state": ["The learned potential PET-MAD, first guess at the structure, which DFT may not use (66 atoms): 36 s on 4 vCPUs (AMD EPYC).", "r²SCAN+U single point, 26 runs (spin-polarised): from 16 s (66 atoms, 9 k-points, light settings) to 3.1 min (66 atoms, 64 k-points) on 16 vCPUs, summing to 23 min.", "r²SCAN+U single point, 5 runs (spin-polarised): from 5 s (66 atoms, 9 k-points, light settings) to 10 s (66 atoms, 64 k-points) on one H100 GPU, summing to 31 s.", "r²SCAN+U single point, 42 runs (light settings): from 37 s (66 atoms, 9 k-points, spin-polarised) to 9.8 min (132 atoms, 9 k-points, spin-polarised) on 4 vCPUs, summing to 1.7 h.", "r²SCAN+U search for the lowest filling of the orbitals, 3 runs (66 atoms, 4 k-points, spin-polarised, light settings): 46 s to 4.9 min each on 4 vCPUs, summing to 8.9 min.", "r²SCAN+U relaxation (66 atoms, 16 k-points, spin-polarised, 7 steps): 2.2 min on 16 vCPUs (Intel Xeon).", "r²SCAN+U relaxation, 3 runs (66 atoms, spin-polarised): from 7 s (16 k-points, 4 steps) to 8 s (9 k-points, 6 steps) on one H100 GPU, summing to 22 s.", "r²SCAN+U single point with band energies (66 atoms, 64 k-points, bands at 37 k-points, spin-polarised): 3.3 min on 16 vCPUs (Intel Xeon 6975P-C).", "r²SCAN+U single point with band energies (66 atoms, 64 k-points, bands at 26 k-points, spin-polarised): 9 s on one H100 GPU.", "Together these used 15 vCPU-hours and 62 s of an H100."]}}